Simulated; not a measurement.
{"formula": "La6CoIrIn2", "space_group": "I4/mmm", "property": "plasma frequency and Fermi velocity", "method": {"name": "r²SCAN", "program": "The DFT code and BoltzTraP2 26.3.1", "known_error": "In our tests on 28 metals, its plasma frequencies missed the measured ones by 13% in the median and were mostly too high, most of all in the magnets Fe and FeSn, at 1.7 and 2.6 times the measured."}, "notes": ["BoltzTraP2 interpolated the bands from 2691 irreducible k-points. The sums over the Fermi surface are at 300 K, without spin–orbit coupling. The plasma frequency is Drude's, unscreened. All electrons are taken to have one mean free path λ, which isn't calculated. Correlations that make electrons heavier are left out.", "The remaining notes are on the crystal's structure and ground state.", "r²SCAN puts the magnetic metals Cr, Fe and Co too low in energy beside many of their compounds, so one that has been made can seem unstable, most of all where that element is among its competing phases."], "structure": {"cell": {"a": 7.552, "c": 11.318}, "sites": [["La", "4e", 0, 0, 0.2551], ["La", "8h", 0.2381, 0.2381, 0], ["Co", "2a", 0, 0, 0], ["Ir", "2b", 0, 0, 0.5], ["In", "4d", 0, 0.5, 0.25]], "relaxed_in": "r²SCAN", "starting_structure": "a calculated one from the Alexandria database"}, "values": {"plasma_frequency_eV": 3.08, "rms_fermi_velocity_1e5_m_per_s": 3.46, "resistivity_times_mean_free_path_1e-16_ohm_m2": 19.7, "lowest_plasma_frequency_eV": 2.71, "highest_plasma_frequency_eV": 3.24, "resistivity_times_mean_free_path_along_best_axis_1e-16_ohm_m2": 18.0, "resistivity_times_mean_free_path_along_worst_axis_1e-16_ohm_m2": 24.2}, "ground_state": {"method": "r²SCAN", "program": "dft", "energy_above_hull_meV_per_atom": 106, "magnetic_order": "none"}, "notes_on_the_results": {"notes": ["The plasma frequency is 3.24 eV in the ab plane and 2.71 along c, with a root mean square of 3.08. On their own k-mesh, these sums have 0.98 states per eV and atom at the Fermi level.", "The resistivity times λ is 18.0 × 10⁻¹⁶ Ω m² in the ab plane and 24.2 along c, with a harmonic mean of 19.7."]}, "run_times": {"this_property": ["r²SCAN single point with band energies (10 atoms, 144 k-points, bands at 30 k-points): 52 s on 4 vCPUs (Intel Xeon).", "r²SCAN single point with band energies, 11 runs (10 atoms, 144 k-points): from 15 s (bands at 163 k-points) to 66 s (bands at 320 k-points) on 16 vCPUs, summing to 7.6 min.", "BoltzTraP2, band interpolation and Boltzmann transport, 6 runs (10 atoms): from 3 s (7 bands, 30 irreducible k-points) to 67 s (8 bands, 2,691 irreducible k-points) on 4 vCPUs (AMD EPYC), summing to 92 s.", "Together these used 2.2 vCPU-hours."]}}